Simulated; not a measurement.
{"formula": "Li2TaNbO6", "space_group": "R3", "property": "point defect", "of": {"defect": "Mg on Li's site", "site": ["Li", "3a", 0, 0, 0.4965]}, "method": {"name": "r²SCAN supercell at one k-point, searched from several starting structures in PBEsol, corrected for its size, and set against HSE06's band edges, with the energies of the states that are stable or nearly so from a larger supercell of 190 atoms", "program": "VASP 6.6.1, with our DFT code for the band edges and the permittivity, and pydefect 0.10.1 for the correction", "known_error": "Twenty donors' levels were 0.15 eV from measured ones on average, but the seven deeper than 0.1 eV were 0.4 off and the worst 1.4; formation energies were 0.5 eV off for Schottky and Frenkel pairs, nearly all in halides, and a like calculation of neutral oxygen vacancies was 0.8 eV off; those tests had no larger supercell."}, "notes": ["The remaining notes are on the crystal's structure and ground state.", "In a wide-gap oxide of Ti, V, Nb, Ta, Mo or W, the gap in r²SCAN is typically 0 to 15% below the measured edge of absorption, by our tests."], "caution": "Some of these results are doubtful; see the notes after them.", "values": {"host_band_gap_eV": 5.1, "stable_charges": [1], "further_charges_may_be_stable": true, "transition_levels": [], "formation_energy_with_fermi_level_at_valence_band_top_eV": {"+1": -3.89}, "formation_energy_with_fermi_level_in_mid_gap_eV": -1.34, "growth_for_these_energies": {"favours_the_defect": "most", "chemical_potentials_from_elements_at_0_K_eV": {"Mg": -2.47, "Li": -1.75}, "in_equilibrium_with": ["solid LiTaO₃ from the Materials Project", "solid LiNbO₂ from the Materials Project", "solid Mg₄Nb₂O₉ from the Materials Project", "solid MgNb₂O₆ from the Materials Project"]}}, "structure": {"cell": {"a": 5.136, "c": 13.84}, "sites": [["Li", "3a", 0, 0, 0], ["Li", "3a", 0, 0, 0.4965], ["Ta", "3a", 0, 0, 0.7152], ["Nb", "3a", 0, 0, 0.2159], ["O", "9b", 0.0456, 0.3437, 0.7814], ["O", "9b", 0.0466, 0.7029, 0.2817]], "relaxed_in": "r²SCAN", "starting_structure": "an ordered model of a disordered alloy, made by putting other elements into a structure from the Materials Project or the Crystallography Open Database and relaxing it with the learned potential PET-OMat"}, "ground_state": {"method": "r²SCAN", "program": "our DFT code", "energy_above_hull_meV_per_atom": 2, "magnetic_order": "none"}, "notes_on_the_results": {"notes": ["Charges from +1 to −1 were calculated, in a supercell of 80 atoms whose images lie 10.3 Å apart. There, at one mean-value k-point, away from Γ, VASP relaxed 20 defect structures with PBEsol, and then, with r²SCAN, the best at each charge that the defect held. A relaxation stops, often at its first step in the second functional, once it is predicted to gain under 4 meV more in the first or 8 meV in the second, and that gain is counted. One that runs out of steps may have up to 50 meV left. The size correction (after Kumagai and Oba) uses a static permittivity of 29 to 41 by axis. Each of two sites of Li had its own search through the charges. The numbers here are for the site Li2, on which the defect costs least in r²SCAN, to within 0.05 eV, at a charge of 0.", "Aligned by the mean electrostatic potential, HSE06's valence-band top lies 0.72 eV below r²SCAN's, and its conduction-band bottom 0.34 eV above r²SCAN's, whose gap is 4.03 eV with the supercell's settings. These values leave out spin–orbit coupling, which narrows the ground state's gap by 0.07 eV. Unless it is said below, a deep level stays put while those edges move, so its depth changes by that edge's shift.", "With r²SCAN, VASP also relaxed the states that are stable or nearly so in a larger supercell, of 190 atoms whose images lie 13.7 Å apart, and corrected them likewise. That changed their energies by −0.01 eV at +1 and −0.01 eV at 0 with the electron trapped. The results include those changes, while the structures, the relaxation that follows a capture and any other state's energy are the first cell's. Counting from the valence-band top, the first cell alone gave (+1/0) at 4.46 eV. Not all of that is settled.", "It isn't known whether the defect can turn negative.", "At a charge of +1, it has 6 O at 2.03 to 2.15 Å, where Li had 6 O at 2.03 to 2.27 Å. At a charge of 0 the defect has the localised electron. 75% of its orbital is on one Nb. The Nb's 6 bonds to O, of 1.89 to 2.17 Å, change by between −0.01 and +0.13 Å.", "These energies put the crystal 2 meV per atom above its competing phases of other formulas, which is within the functional's error, so it is taken as level with them, which narrows the chemical potentials' range or fixes them.", "The following capture's numbers are only for information, and aren't settled, since the energy of one of its two charges isn't. At a charge of 0 the defect can capture a hole from the valence-band top, which frees 4.46 eV. The atoms then move, by 1.7 amu^½ Å in mass-weighted distance, and give 0.87 eV to phonons, so the emission peaks at 3.58 eV. Of that relaxation, 0.33 eV is the correction for the cell's size, mostly for the ions' polarisation beyond it. The motion and its forces are only those within the cell. By the forces that set off that motion, the phonons' mean energy is 88 meV, and so the Huang–Rhys factor is 9.9. That makes the band 0.65 eV wide at half its height in the cold, and 0.68 eV at 300 K. The two states' parabolas cross 3.7 eV up, which is the classical barrier to capture without light. Any error in HSE06's gap passes into these energies.", "At a charge of −1 the extra electrons spread widely from each of the search's usual starting structures that settled in PBEsol, whose conduction band lies too low. So four distorted starting structures were relaxed again at a k-point where that band lies 0.24 eV higher. None gave a settled structure with those electrons localised in the gap. A DX centre isn't ruled out.", "The levels on the other site are only for information, and are from r²SCAN's energies in the first supercell, counted from HSE06's valence-band top. On Li1 it costs 0.01 eV more in mid-gap, and has (+1/0) at 4.40 eV.", "An electron traps itself beside it by 0.64 eV, and in the perfect crystal by 0.50 eV, so the defect hardly binds it, and the energy and levels at a charge of 0 aren't counted.", "These numbers aren't settled, and are only for information. With the Fermi level at the valence-band top, the formation energy came out at 0.57 eV at a charge of 0. A localised carrier's energy is from an orbital of the distorted cell without it, and moves with its band edge from r²SCAN to HSE06. Counted from the valence-band top, the runs put the level (+1/0) at 4.46 eV.", "O₂ is taken as no richer than at 1000 K and 1 bar, and all else is at 0 K. With the Fermi level less than 3.89 eV above the valence-band top its energy is below zero, so it would form until it had pushed the Fermi level back.", "Only the nearest neighbours are listed, so longer bonds may be left out. An element's sites are numbered in the order in which the structure lists them. In such a compound of Nb and Ta, HSE06's gap may be too wide as well as too narrow, and the levels' depths err with it. The edges' error also passes into the formation energies of charged states, and of those with a shallow or localised carrier."]}, "run_times": {"this_property": ["Our DFT code, r²SCAN single point (10 atoms, 98 k-points): 5 s on 4 vCPUs (AMD EPYC).", "Our DFT code, HSE06 single point with band energies (10 atoms, 4×4×4 k-mesh, bands at 6 k-points): 18 s on 16 vCPUs (AMD EPYC).", "Our DFT code, r²SCAN single point with band energies (10 atoms, 6×6×6 k-mesh, bands at 4 k-points): 12 s on 4 vCPUs (Intel Xeon Platinum 8488C).", "Our DFT code, r²SCAN DFPT Γ-point phonons, permittivity and Born charges with their ground state (10 atoms, 98 k-points, further k-points of its own for the field's response): 14 s on 16 vCPUs (AMD EPYC).", "pydefect, finite-size charge corrections, 32 runs: 2 to 3 s each on 4 vCPUs, summing to 67 s.", "Its runs, timed or not, include those on the perfect crystal, and any on an element, but not those behind its hull of competing phases."]}}